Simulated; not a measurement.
{"formula": "TiPd5", "space_group": "Cmmm", "property": "Bader charges", "method": {"name": "r²SCAN, with Bader's analysis of the density", "program": "our DFT code", "known_error": "In our tests on over 100 crystals, our DFT code's and VASP's mean charges of an element differed by 0.01 e in the median, and by about 0.3 e at most, in perchlorates, where our DFT code's match a calculation with all the electrons."}, "notes": ["Sites are numbered by element in the order of the structure's list, and are given only where an element's atoms differ by 0.05 e or more.", "A Bader charge is not an oxidation state: in a salt it's usually smaller, and in an alloy it also counts how the atoms share the space.", "Our own script averages the atoms' charges, and gives any maximum of the density on a bond between two like atoms of a non-metal or metalloid to those atoms.", "Electrons between the atoms, as in an electride, count as an atom's unless the density has a maximum there."], "values": {"mean_charges_e": {"Ti": 1.62, "Pd": -0.32}, "charges_of_unlike_sites_e": {"Pd1": -0.41, "Pd2": -0.31, "Pd3": -0.3}, "mean_basin_volumes_Å3": {"Ti": 9.4, "Pd": 15.9}}, "structure": {"cell": {"a": 3.915, "b": 11.542, "c": 3.942}, "sites": [["Ti", "2a", 0, 0, 0], ["Pd", "2c", 0.5, 0, 0.5], ["Pd", "4i", 0, 0.3392, 0], ["Pd", "4j", 0, 0.1639, 0.5]], "relaxed_in": "r²SCAN", "starting_structure": "a calculated one, made by putting other elements into a structure from the Materials Project or the Crystallography Open Database and relaxing it with the learned potential PET-OMat"}, "ground_state": {"method": "r²SCAN", "program": "our DFT code", "energy_above_hull_meV_per_atom": 0, "magnetic_order": "none"}, "run_times": {"this_property": ["Our DFT code, r²SCAN single point with Bader charges (6 atoms, 972 k-points): 14 s on 4 vCPUs (AMD EPYC)."]}}